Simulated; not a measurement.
{"formula": "TiNiIn", "space_group": "P6_3/mmc", "property": "relaxed structure and formation energy", "method": {"name": "r²SCAN", "program": "dft", "known_error": "On alloys and other crystals with few anions or none in our tests, it missed measured formation enthalpies by 0.05 eV per atom and volumes by 1.5% on average. Its competing phases and elements may have used any of our builds. Put on one zero, their energies agreed within 0.13 meV per atom in nine of ten, but about one magnetic run in fifty ended in another state."}, "notes": ["A learned potential took the relaxation's first steps, and DFT finished it. No distortion of lower symmetry was looked for, except any that an order of spins or orbitals brings, so the crystal may be unstable against one.", "The hull is built from a list of measured and predicted phases of these elements, in the same method. Most of those were relaxed by a learned potential and then loosely by DFT, which in a few left the potential's cell as it was.", "In our tests the cohesive energies of 22 transition metals missed by 0.4 eV per atom on average, and a compound carries its elements' errors in proportion.", "The states at the Fermi level are averaged over about 0.1 eV.", "The formation energy is relative to ω-Ti (lower in r²SCAN than its usual form), ferromagnetic fcc Ni and tetragonal In."], "values": {"formation_energy_eV_per_atom": -0.29, "energy_above_hull_meV_per_atom": 96, "cohesive_energy_eV_per_atom": 4.2, "band_gap_eV": 0.0, "states_at_fermi_level_per_eV_per_atom": 0.55, "unenhanced_sommerfeld_coefficient_mJ_per_K2_per_mol_of_atoms": 1.3, "density_g_per_cm3": 7.84, "volume_Å3_per_atom": 15.63, "magnetic_order": "none", "dimensions_of_bonding": 3, "is_polar": false, "nearest_neighbours_Å": {"Ti–Ni": 2.52, "In–In": 2.84}, "neighbours": {"Ti": "5 Ni (3 at 2.52 and 2 at 2.84 Å) and 6 In at 2.89 Å", "Ni": "5 Ti (3 at 2.52 and 2 at 2.84 Å) and 6 In at 2.89 Å", "In": "2 In at 2.84 Å, 6 Ti at 2.89 Å and 6 Ni at 2.89 Å"}, "shortest_distances_of_other_pairs_Å": {"Ti–Ti": 3.8, "Ni–Ni": 3.8}, "lowest_mixture_of_other_formulas": [{"formula": "Ti2Ni2In", "space_group": "P4_2/mnm", "share_of_atoms": 0.714, "formation_energy_eV_per_atom": -0.444, "structure_is_from": "the Materials Project"}, {"formula": "Ti2In5", "space_group": "P4/mbm", "share_of_atoms": 0.167, "formation_energy_eV_per_atom": -0.251, "structure_is_from": "the Materials Project"}, {"formula": "Ni2In3", "space_group": "P-3m1", "share_of_atoms": 0.119, "formation_energy_eV_per_atom": -0.223, "structure_is_from": "the Materials Project"}], "energy_above_that_mixture_meV_per_atom": 96}, "structure": {"cell": {"a": 4.365, "c": 5.685}, "sites": [["Ti", "2c", "1/3", "2/3", 0.25], ["Ni", "2d", "1/3", "2/3", 0.75], ["In", "2a", 0, 0, 0]], "relaxed_in": "r²SCAN", "before_relaxation": {"source": "a calculated one from the Alexandria database", "space_group": "P6_3/mmc", "cell": {"a": 4.398, "c": 5.751}, "sites": [["Ti", "2c", "1/3", "2/3", 0.25], ["Ni", "2d", "1/3", "2/3", 0.75], ["In", "2a", 0, 0, 0]]}}, "notes_on_the_results": {"notes": ["Another structure of this formula, one built by analogy with a form of TiNiGa, in space group P-62m, lies 20 meV per atom below the crystal. That structure has a formation energy of −0.310 eV per atom and 15.8 Å³ per atom, and is listed with 9 atoms in its primitive cell. On its own mesh of k-points, that structure's gap is zero in r²SCAN.", "No lower state came from starting with parallel or opposed spins."]}, "run_times": {"relaxation_and_ground_state": ["The learned potential PET-OMat, first guess at the structure, which DFT may not use (6 atoms): 8 s on 4 vCPUs (Intel Xeon).", "r²SCAN single point, 10 runs: from 6 s (6 atoms, 384 k-points, spin-polarised, light settings) to 43 s (12 atoms, 192 k-points, spin-polarised, light settings) on 4 vCPUs, summing to 3.6 min.", "r²SCAN single point (12 atoms, 192 k-points, spin-polarised, light settings): 8 s on 16 vCPUs (AMD EPYC).", "r²SCAN relaxation (6 atoms, 567 k-points, 5 steps): 20 s on 4 vCPUs (Intel Xeon).", "r²SCAN single point with band energies (6 atoms, 567 k-points, bands at 201 k-points): 23 s on 4 vCPUs (Intel Xeon).", "Together these used 20 vCPU-minutes."]}}